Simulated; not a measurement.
{"formula": "HgPu(SO4)2", "space_group": "C2/m", "property": "band gap", "method": {"name": "HSE06, without phonons or spin–orbit coupling", "program": "dft"}, "notes": ["HSE06 exaggerates a metal's splitting of the spins, and can make a half-metal of one that really has no such gap, or no moments.", "The calculation keeps the crystal's symmetry, so it could miss a gap that needs orbitals or charges to order, or atoms to pair.", "The remaining notes are on the crystal's structure and ground state.", "A partly filled 5f shell has several states in r²SCAN, and a calculation can end in one that is up to 0.1 eV per atom above the lowest, with another gap and another ranking of the magnetic orders. An order of the 5f electrons can distort a crystal far more here than it really does: in our tests it strained a cubic one by 3.5%.", "r²SCAN+rVV10 can give a metal moments that are too large, or that the real one lacks, and can choose the wrong order."], "caution": "Some of these results are doubtful; see the notes after them.", "values": {"band_gap_eV": 0.0, "gap_of_one_spin_eV": 4.21}, "structure": {"cell": {"a": 9.728, "b": 5.804, "c": 7.173, "beta": 91.38}, "sites": [["Hg", "2a", 0, 0, 0], ["Pu", "2c", 0, 0, 0.5], ["S", "4i", 0.3377, 0, 0.2587], ["O", "4i", 0.2041, 0, 0.3589], ["O", "4i", 0.3198, 0, 0.0605], ["O", "8j", 0.085, 0.2931, 0.6736]], "relaxed_in": "r²SCAN+rVV10", "starting_structure": "a calculated one from the Alexandria database"}, "ground_state": {"method": "r²SCAN+rVV10", "program": "dft", "energy_above_hull_meV_per_atom": 109, "band_gap_eV": 0.0, "band_gap_with_spin_orbit_eV": 0.0, "magnetic_order": "ferromagnetic", "kind_of_order_is_decided_in_this_method": false}, "notes_on_the_results": {"notes": ["The bands touch, cross or nearly do, so any gap is under 0.05 eV.", "The band edges aren't followed once the gap has closed, so how far the bands overlap or have crossed is unknown.", "It is a half-metal in HSE06: the minority spin has a gap of 4.21 eV, with the Fermi level about 0.7 eV above the gap's lower edge.", "In r²SCAN+rVV10 it is a half-metal too.", "The remaining notes are on the crystal's structure and ground state.", "The crystal's relaxation began in space group P-3m1 with 12 atoms in the primitive cell, and didn't keep that symmetry.", "The crystal's strongest bonds, judged by their lengths, formed layers before its relaxation, and now form a three-dimensional network.", "The ground state's moments on plutonium are the spins alone, without the orbital moments that spin–orbit coupling brings. The real moments on plutonium, and their order, may be quite different, or they may vanish.", "The magnetic order is undecided, since the lowest states are too close to rank with confidence.", "r²SCAN puts the filled 5f levels of plutonium too high and the empty ones too low, which can close a gap, and then makes its magnetic order unreliable. Such salts are usually insulators, so the real crystal may well have a gap."], "on_the_method": {"known_error": "In our tests HSE06 and r²SCAN disagreed on which magnets are half-metals, as on Co₂MnSi and Co₂FeSi, and we have no test of one spin's gap against measurement."}}, "run_times": {"this_property": ["HSE06 single point with band energies, 2 runs (12 atoms, 75 k-points, bands at 10 k-points, spin-polarised): 12 to 17 min each on 16 vCPUs (Intel Xeon).", "PBEsol+U single point, 3 runs (12 atoms, 18 k-points, spin-polarised): 14 to 21 s each on 4 vCPUs (Intel Xeon), summing to 55 s.", "PBEsol+U search for the lowest filling of the orbitals (12 atoms, 18 k-points, spin-polarised, light settings): 57 s on 4 vCPUs (Intel Xeon).", "Together these used 7.9 vCPU-hours."]}}